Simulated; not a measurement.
{"formula": "CsLu7Se11", "space_group": "Cmce", "property": "the band gap in LAK, TASK, mTASK or HLE17, semilocal stand-ins for a hybrid", "method": {"name": "a meta-GGA made for gaps, starting from the crystal as relaxed in r²SCAN+rVV10", "program": "VASP 6.6.1", "settings": {"functional": "TASK"}, "run_in": "TASK", "in_general": "Each meta-GGA is self-consistent on the ground state's structure and magnetic order, without spin–orbit coupling. Against measured gaps, our mean signed errors for s–p semiconductors and for insulators over 4.5 eV were: TASK +0.1 and −0.5 eV, mTASK +0.4 and +0.5, LAK −0.2 and −2.4, HLE17 −0.3 and −1.7, and r²SCAN −0.6 and −2.5. All were low for oxides with empty d shells, and TASK averaged −0.7 in oxides and fluorides. VASP gives the levels, and our own scripts find the band edges. Any check in GPAW calls Libxc through a wrapper of our own for LAK and HLE17, and makes some of its PAW files afresh."}, "values": {"band_gap_in_TASK_in_eV": 2.59, "excess_of_the_least_direct_gap_over_the_band_gap_in_TASK_in_eV": 0.11}, "structure": {"cell": {"a": 15.807, "b": 13.809, "c": 19.452}, "sites": [["Cs", "8f", 0, 0.0863, 0.094], ["Lu", "8c", 0.25, 0.25, 0], ["Lu", "8d", 0.375, 0, 0], ["Lu", "8f", 0, 0.0945, 0.675], ["Lu", "16g", 0.1266, 0.1741, 0.3284], ["Lu", "16g", 0.2458, 0.0817, 0.8404], ["Se", "8e", 0.25, 0.2597, 0.25], ["Se", "8f", 0, 0.0763, 0.4111], ["Se", "8f", 0, 0.2382, 0.2463], ["Se", "16g", 0.1243, 0.1639, 0.582], ["Se", "16g", 0.1261, 0.1702, 0.9174], ["Se", "16g", 0.1286, 0.0012, 0.7469], ["Se", "16g", 0.2471, 0.0858, 0.4171]], "relaxed_in": "r²SCAN+rVV10", "starting_structure": "a measured one from the Crystallography Open Database"}, "notes_on_the_results": {"notes": ["Band gap in TASK, by VASP, on the structure that r²SCAN+rVV10 gave: 2.59 eV, indirect, from Γ to the zone-boundary point k = (1, 0, 0). The least direct gap is 2.70 eV, at the zone-boundary point k = (1, 0, 0). Here k is in the reciprocal axes of the conventional cell.", "Band gap in r²SCAN+rVV10 itself, by our DFT code in the ground state: 1.77 eV, indirect, from Γ to the zone-boundary point k = (1, 0, 0)."]}, "run_times": {"this_calculation": ["VASP, TASK ground state and band-edge search (76 atoms, 8 k-points): 1.8 h on 60 vCPUs (Intel Xeon)."]}}